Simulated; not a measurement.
{"series": "Added F atoms in amorphous Ga₂O₃", "what_changes": "the site", "about": "These values are gathered from the members' own records, and the series may have further members that aren't given here. A pair of members is compared in the methods that have both. The methods disagree on it if two put it in opposite orders, each by more than any stated margin, and it's otherwise too close to tell if one is within that margin. Signs are counted likewise. A percentage is null where the mean size is within the margin. Agreement between methods doesn't show that they're right.", "quantities": [{"quantity": "the formation energy at charge −1, in eV"}, {"quantity": "the barrier of the lowest hop found at charge −1 (F moves to another place), in eV", "methods_and_checks": ["Plane-wave PAW DFT in our DFT code, in periodic amorphous cells of about 72 metal atoms that a learned potential quenched and r²SCAN relaxed. r²SCAN found the structures, and the hybrids are single points there. DD-PBE0 has 1/ε∞ of exact exchange, and HISS is a double range-separated hybrid. Each site is an O that was chosen at random, apart from its cell's others. \"HSE06, relaxed\" is no single point, but has each structure converged again in HSE06. At each charge DFT relaxed starting structures about the site. Where a first round of those gave a form of the wanted sort, with an even number of electrons, a learned potential proposed more. The lowest form of that sort was taken, which needn't be the lowest in the cell. Where hops were searched, it then settled, step by step, into any lower minimum that it reaches with its charge kept, either over less than 0.2 eV or, if that minimum is no hop away, by a way no higher than its lowest hop. The film wasn't annealed about it. Only the ion F⁻ was searched, between the film's atoms or in the place of an O that it pushes out. The first starts lay within about 3.5 Å of the chosen O, and were followed wherever they relaxed to. A hop moves the defect by over 1.5 Å, or changes which anions are bonded to each other. It keeps its charge all the way, and in r²SCAN has a barrier back of at least 0.15 eV. Ways on which the charge leaves for a band weren't aimed at, and don't count. A move of under 2.5 Å counts only if the ion both loses a metal and gains one. Changing places with an O was hardly searched. A hop may only cross the void that it's in, and leaving that can take several times as much, so the lowest doesn't show how mobile it is. A hop's barrier is r²SCAN's highest saddle over the start, with no zero-point energy or correction for images. Where it has several, those within 0.1 eV of that one were tested too, and some lower ones, as where its prefactor is large. Its rate adds the waiting time over any of them that lengthens the wait by a quarter or more in some method. An untested one may still be the slowest. A rate is along that one way, and counts no time in any minimum but the start. A hop's end may fall further. A single hop may be undone, so these aren't the activation energies of diffusion. A hop is a site's lowest of its sort in r²SCAN, even where the defect would sooner ionise. A site has no value where none of that sort was converged, and may have none where its search suggests a lower one, so those that have one needn't be typical. Nor has it one in a method in which the hop is shallow, with a filled level at its start or a counted saddle over the conduction edge or within 0.3 eV of it. Of a site's hops that end with the same sort of bonds among anions, only the lowest counts, and none does where a lower way was left unjoined. At 14 sites of seven such defects in two compositions, r²SCAN's search was repeated with about twice the starts and paths. Two, of F and Cl in an O's place, found lower starts and hadn't ended. Of the others' 14 lowest barriers, eight stayed within 0.05 eV, and six fell, by 3 to 23%, so a lower hop is often missed. Converged again in cells four times as large, in r²SCAN at the lower cutoff, 13 barriers moved by 0.06 eV (root mean square; 4% of their mean), and one of them by about 20%. Another, which moves 26 atoms, didn't converge there. At the same structures, 94 r²SCAN barriers, none of them O₂'s, differed in VASP by 0.05 eV (root mean square; 4% of their mean), and the oxide ion's by 9%. Against the RPA at the same structures, 131 barriers of F, Cl, N₂ and the oxide ion differed by 8% in r²SCAN, 4% in HSE06, 5% in DD-PBE0 and 14% in HISS (root mean squares, over their mean of 1.3 eV). These defects' prefactors weren't tested, and nor was the harmonic approximation. We know of no measured barrier or rate that is surely this defect's, so these values are unchecked."], "members": [{"member": "cell 1, site 108", "note": "Its own metals are Ga3.", "r²SCAN": 0.48, "HSE06": 0.4, "DD-PBE0": 0.44, "HISS": 0.47, "HSE06, relaxed": 0.4}, {"member": "cell 1, site 80", "note": "Its own metals are Ga2.", "r²SCAN": 0.8, "HSE06": 0.76, "DD-PBE0": 0.77, "HISS": 0.81, "HSE06, relaxed": 0.76}, {"member": "cell 2, site 148", "note": "Its own metals are Ga2.", "r²SCAN": 0.79, "HSE06": 0.75, "DD-PBE0": 0.77, "HISS": 0.78, "HSE06, relaxed": 0.75}, {"member": "cell 2, site 154", "note": "Its own metals are Ga2.", "r²SCAN": 1.12, "HSE06": 1.06, "DD-PBE0": 1.06, "HISS": 1.05, "HSE06, relaxed": 1.07}, {"member": "cell 3, site 104", "note": "Its own metals are Ga2.", "r²SCAN": 0.74, "HSE06": 0.73, "DD-PBE0": 0.73, "HISS": 0.75, "HSE06, relaxed": 0.74}, {"member": "cell 3, site 144", "note": "Its own metals are Ga3.", "r²SCAN": 1.64, "HSE06": 1.52, "DD-PBE0": 1.44, "HISS": 1.29}, {"member": "cell 4, site 104", "note": "Its own metals are Ga2. It starts from a lower form than the first search's, into which it settled.", "r²SCAN": 2.07, "HSE06": 2.13, "DD-PBE0": 2.15, "HISS": 2.22}, {"member": "cell 4, site 93", "note": "Its own metals are Ga2.", "r²SCAN": 0.51, "HSE06": 0.58, "DD-PBE0": 0.64, "HISS": 0.75, "HSE06, relaxed": 0.58}, {"member": "cell 5, site 112", "note": "Its own metals are Ga2.", "r²SCAN": 1.01, "HSE06": 0.96, "DD-PBE0": 0.92, "HISS": 0.89, "HSE06, relaxed": 0.97}, {"member": "cell 5, site 136", "note": "Its own metals are Ga2. It starts from a lower form than the first search's, into which it settled.", "r²SCAN": 1.68, "HSE06": 1.65, "DD-PBE0": 1.62, "HISS": 1.54, "HSE06, relaxed": 1.66}, {"member": "cell 6, site 112", "note": "Its own metals are Ga2.", "r²SCAN": 1.26, "HSE06": 1.15, "DD-PBE0": 1.09, "HISS": 0.94, "HSE06, relaxed": 1.15}, {"member": "cell 6, site 126", "note": "Its own metals are Ga2.", "r²SCAN": 1.12, "HSE06": 1.03, "DD-PBE0": 0.96, "HISS": 0.83, "HSE06, relaxed": 1.03}, {"member": "cell 7, site 166", "note": "Its own metals are Ga2.", "r²SCAN": 2.07, "HSE06": 2.12, "DD-PBE0": 2.19, "HISS": 2.31, "HSE06, relaxed": 2.13}, {"member": "cell 7, site 179", "note": "Its own metals are Ga2.", "r²SCAN": 1.1, "HSE06": 1.14, "DD-PBE0": 1.15, "HISS": 1.21, "HSE06, relaxed": 1.14}, {"member": "cell 8, site 156", "note": "Its own metals are Ga2.", "r²SCAN": 0.92, "HSE06": 0.87, "DD-PBE0": 0.85, "HISS": 0.76, "HSE06, relaxed": 0.88}, {"member": "cell 8, site 83", "note": "Its own metals are Ga2.", "r²SCAN": 0.46, "HSE06": 0.46, "DD-PBE0": 0.49, "HISS": 0.54, "HSE06, relaxed": 0.47}], "agreement": {"margin": 0.05, "all methods": {"on_each_member's_sign": {"agree": 16, "disagree": 0}, "on_each_pair's_order": {"agree": 97, "disagree": 3, "too_close_to_tell": 20}}, "HSE06 against r²SCAN": {"on_each_member's_sign": {"agree": 16, "disagree": 0}, "on_each_pair's_order": {"agree": 108, "disagree": 0, "too_close_to_tell": 12}, "mean_difference": -0.0288, "mean_absolute_difference_as_percent_of_the_mean_size": 5.1, "mean_absolute_difference_in_changes_between_members_as_percent_of_their_mean_size": 11.7}, "DD-PBE0 against r²SCAN": {"on_each_member's_sign": {"agree": 16, "disagree": 0}, "on_each_pair's_order": {"agree": 106, "disagree": 1, "too_close_to_tell": 13}, "mean_difference": -0.0312, "mean_absolute_difference_as_percent_of_the_mean_size": 7.4, "mean_absolute_difference_in_changes_between_members_as_percent_of_their_mean_size": 19.2}, "HISS against r²SCAN": {"on_each_member's_sign": {"agree": 16, "disagree": 0}, "on_each_pair's_order": {"agree": 98, "disagree": 3, "too_close_to_tell": 19}, "mean_difference": -0.0394, "mean_absolute_difference_as_percent_of_the_mean_size": 13.0, "mean_absolute_difference_in_changes_between_members_as_percent_of_their_mean_size": 36.2}, "HSE06, relaxed against r²SCAN": {"on_each_member's_sign": {"agree": 14, "disagree": 0}, "on_each_pair's_order": {"agree": 81, "disagree": 0, "too_close_to_tell": 10}, "mean_difference": -0.0236, "mean_absolute_difference_as_percent_of_the_mean_size": 4.9, "mean_absolute_difference_in_changes_between_members_as_percent_of_their_mean_size": 12.5}}}]}